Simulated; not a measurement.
{"material": "amorphous BInO₃ on 4H-SiC", "family": "amorphous insulators on GaN and silicon carbide", "design": {"channel": "4H-SiC", "host": "B", "guest": "In", "share": 0.5, "nitrogen": 0}, "what": "one periodic stack of amorphous BInO₃ and 4H-SiC(0001), with two interfaces", "formula": "In23B23C120H24O81Si120", "method": "Quenched from the melt with the learned potential PET-MAD, and partly relaxed in r²SCAN with the channel's inner planes held. The barriers use this stack's line-up, HSE06 edges for the channel, and dielectric-dependent PBE0 edges for the vibrating glass. The channel is two mirrored halves, whose backs are capped with hydrogen and face each other across a gap.", "check_against_measurements": {"summary": "Barriers for holes were compared with 18 photoemission values from three groups, mostly of simple oxides on GaN. A change of insulator within one group's values was 0.63 eV off, against 1.03 eV for predicting no change, but among the metal oxides alone it was hardly better than predicting no change. Barriers for electrons failed the same check (1.6 eV off, no better than no change), and oxynitrides, the interface's own dipole and the other properties are unchecked.", "properties": {"barrier for holes": {"bar": "missed, with an error in a change of 0.63 eV, where 0.5 was allowed and predicting no change gives 1.03", "least_change_taken_as_resolved": "0.65 eV"}}, "failed": {"barrier for electrons": "an error in a change of 1.63 eV, against a bar of 0.50 and 1.60 for predicting no change"}}, "known_limit": "Against 12 measured cases on GaN and SiC, ten of this method's conduction edges were within about 0.8 eV, as often high as low. MgO's was about 3 eV too low, and that of an oxide of Al and Ti 1.5 eV too high. So a change in the barrier for electrons between insulators was no better than predicting none.", "caveats": ["By our own rule, a cell is partly crystallised if its cations' strongest Bragg peak is over half a perfect crystal's. Glassy ones have 0.15 to 0.4 of it, and some lie between.", "The hybrid's gaps of these glasses can miss those of real films by about 2 eV either way. Silica's is 9.9 eV against a measured 8.9 (Afanas'ev and Stesmans, 2000), and MgO's barriers on GaN are 2.3 eV for holes and 0.1 for electrons, against a measured 1.2 and 2.8 (Supardan and colleagues, 2019)."], "quench_ps": 13.8, "partly_crystallised": false, "strongest_bragg_peak_of_the_cations": 0.176, "barriers_ev": {"electrons": -1.174, "holes": 2.924}, "r2scan_gap_at_one_k_point_ev": 1.255, "largest_force_left_ev_angstrom": 0.092, "structure_from_learned_potential": {"lattice_angstrom": [[9.228, 5.328, 0.0], [-9.228, 5.328, 0.0], [0.0, 0.0, 45.003]], "sites_fractional": [["Si", 0.9991, 0.5001, 0.6093], ["Si", 0.1614, 0.8354, 0.6098], ["Si", 0.9971, 0.9999, 0.6088], ["Si", 0.1663, 0.3296, 0.608], ["Si", 0.326, 0.6645, 0.6112], ["Si", 0.3341, 0.1675, 0.6084], ["Si", 0.4987, 0.5048, 0.6092], ["Si", 0.6628, 0.8394, 0.6107], ["Si", 0.4948, 0.0017, 0.6062], ["Si", 0.6596, 0.3306, 0.6094], ["Si", 0.8303, 0.67, 0.6121], ["Si", 0.8291, 0.1677, 0.6098], ["C", 0.164, 0.668, 0.5956], ["C", 0.3284, 0.9999, 0.594], ["C", 0.167, 0.1649, 0.5945], ["C", 0.3307, 0.5015, 0.5954], ["C", 0.4937, 0.832, 0.596], ["C", 0.498, 0.3369, 0.5947], ["C", 0.6662, 0.6719, 0.5966], ["C", 0.8298, 0.0017, 0.5953], ["C", 0.664, 0.1678, 0.5942], ["C", 0.8293, 0.5004, 0.5973], ["C", 0.9943, 0.8314, 0.5951], ["C", 0.999, 0.3331, 0.5954], ["Si", 0.1665, 0.667, 0.5536], ["Si", 0.3318, 0.9998, 0.5527], ["Si", 0.167, 0.1661, 0.5529], ["Si", 0.3329, 0.5006, 0.5534], ["Si", 0.4987, 0.8325, 0.5535], ["Si", 0.4997, 0.334, 0.5531], ["Si", 0.6675, 0.6682, 0.5539], ["Si", 0.8323, 0.0, 0.5535], ["Si", 0.6667, 0.1672, 0.5528], ["Si", 0.8324, 0.5004, 0.5541], ["Si", 0.9984, 0.8323, 0.5535], ["Si", 0.9997, 0.3331, 0.5533], ["C", 0.1667, 0.5, 0.5391], ["C", 0.3333, 0.8333, 0.5391], ["C", 0.1667, 1.0, 0.5391], ["C", 0.3333, 0.3333, 0.5391], ["C", 0.5, 0.6667, 0.5391], ["C", 0.5, 0.1667, 0.5391], ["C", 0.6667, 0.5, 0.5391], ["C", 0.8333, 0.8333, 0.5391], ["C", 0.6667, 1.0, 0.5391], ["C", 0.8333, 0.3333, 0.5391], ["C", 0.0, 0.6667, 0.5391], ["C", 0.0, 0.1667, 0.5391], ["Si", 0.1667, 0.5, 0.497], ["Si", 0.3333, 0.8333, 0.497], ["Si", 0.1667, 1.0, 0.497], ["Si", 0.3333, 0.3333, 0.497], ["Si", 0.5, 0.6667, 0.497], ["Si", 0.5, 0.1667, 0.497], ["Si", 0.6667, 0.5, 0.497], ["Si", 0.8333, 0.8333, 0.497], ["Si", 0.6667, 1.0, 0.497], ["Si", 0.8333, 0.3333, 0.497], ["Si", 0.0, 0.6667, 0.497], ["Si", 0.0, 0.1667, 0.497], ["C", 0.1667, 0.6667, 0.483], ["C", 0.3333, 0.0, 0.483], ["C", 0.1667, 0.1667, 0.483], ["C", 0.3333, 0.5, 0.483], ["C", 0.5, 0.8333, 0.483], ["C", 0.5, 0.3333, 0.483], ["C", 0.6667, 0.6667, 0.483], ["C", 0.8333, 0.0, 0.483], ["C", 0.6667, 0.1667, 0.483], ["C", 0.8333, 0.5, 0.483], ["C", 0.0, 0.8333, 0.483], ["C", 0.0, 0.3333, 0.483], ["Si", 0.1667, 0.6667, 0.4411], ["Si", 0.3333, 0.0, 0.4411], ["Si", 0.1667, 0.1667, 0.4411], ["Si", 0.3333, 0.5, 0.4411], ["Si", 0.5, 0.8333, 0.4411], ["Si", 0.5, 0.3333, 0.4411], ["Si", 0.6667, 0.6667, 0.4411], ["Si", 0.8333, 0.0, 0.4411], ["Si", 0.6667, 0.1667, 0.4411], ["Si", 0.8333, 0.5, 0.4411], ["Si", 0.0, 0.8333, 0.4411], ["Si", 0.0, 0.3333, 0.4411], ["C", 1.0, 0.5, 0.4272], ["C", 0.1667, 0.8333, 0.4272], ["C", 0.0, 0.0, 0.4272], ["C", 0.1667, 0.3333, 0.4272], ["C", 0.3333, 0.6667, 0.4272], ["C", 0.3333, 0.1667, 0.4272], ["C", 0.5, 0.5, 0.4272], ["C", 0.6667, 0.8333, 0.4272], ["C", 0.5, 1.0, 0.4272], ["C", 0.6667, 0.3333, 0.4272], ["C", 0.8333, 0.6667, 0.4272], ["C", 0.8333, 0.1667, 0.4272], ["Si", 1.0, 0.5, 0.3852], ["Si", 0.1667, 0.8333, 0.3852], ["Si", 0.0, 0.0, 0.3852], ["Si", 0.1667, 0.3333, 0.3852], ["Si", 0.3333, 0.6667, 0.3852], ["Si", 0.3333, 0.1667, 0.3852], ["Si", 0.5, 0.5, 0.3852], ["Si", 0.6667, 0.8333, 0.3852], ["Si", 0.5, 1.0, 0.3852], ["Si", 0.6667, 0.3333, 0.3852], ["Si", 0.8333, 0.6667, 0.3852], ["Si", 0.8333, 0.1667, 0.3852], ["C", 0.1667, 0.6667, 0.3711], ["C", 0.3333, 0.0, 0.3711], ["C", 0.1667, 0.1667, 0.3711], ["C", 0.3333, 0.5, 0.3711], ["C", 0.5, 0.8333, 0.3711], ["C", 0.5, 0.3333, 0.3711], ["C", 0.6667, 0.6667, 0.3711], ["C", 0.8333, 0.0, 0.3711], ["C", 0.6667, 0.1667, 0.3711], ["C", 0.8333, 0.5, 0.3711], ["C", 0.0, 0.8333, 0.3711], ["C", 0.0, 0.3333, 0.3711], ["H", 0.1667, 0.6667, 0.3474], ["H", 0.3333, 0.0, 0.3474], ["H", 0.1667, 0.1667, 0.3474], ["H", 0.3333, 0.5, 0.3474], ["H", 0.5, 0.8333, 0.3474], ["H", 0.5, 0.3333, 0.3474], ["H", 0.6667, 0.6667, 0.3474], ["H", 0.8333, 0.0, 0.3474], ["H", 0.6667, 0.1667, 0.3474], ["H", 0.8333, 0.5, 0.3474], ["H", 0.0, 0.8333, 0.3474], ["H", 0.0, 0.3333, 0.3474], ["Si", 0.9981, 0.5045, 0.001], ["Si", 0.1703, 0.835, 0.9996], ["Si", 0.0024, 0.0, 0.999], ["Si", 0.172, 0.333, 0.9999], ["Si", 0.3306, 0.6643, 0.9988], ["Si", 0.331, 0.1722, 0.0001], ["Si", 0.5061, 0.5015, 0.0003], ["Si", 0.665, 0.8362, 0.0004], ["Si", 0.5032, 0.9966, 0.999], ["Si", 0.6627, 0.3362, 0.0002], ["Si", 0.8365, 0.6682, 0.0026], ["Si", 0.8371, 0.1692, 0.9979], ["C", 0.167, 0.6677, 0.0141], ["C", 0.3373, 0.0042, 0.0121], ["C", 0.1648, 0.1661, 0.0151], ["C", 0.3376, 0.5018, 0.0133], ["C", 0.4968, 0.8307, 0.0146], ["C", 0.4987, 0.3337, 0.0152], ["C", 0.6698, 0.6708, 0.0139], ["C", 0.835, 0.0024, 0.0131], ["C", 0.6684, 0.1687, 0.0121], ["C", 0.8314, 0.4988, 0.0153], ["C", 0.0039, 0.835, 0.0144], ["C", 0.0035, 0.3373, 0.012], ["Si", 0.1669, 0.667, 0.0559], ["Si", 0.3342, 0.0009, 0.0551], ["Si", 0.1662, 0.1664, 0.0561], ["Si", 0.3344, 0.5005, 0.0555], ["Si", 0.499, 0.8326, 0.0559], ["Si", 0.4994, 0.3331, 0.0563], ["Si", 0.6669, 0.6676, 0.056], ["Si", 0.8338, 0.0008, 0.0553], ["Si", 0.667, 0.1668, 0.055], ["Si", 0.8329, 0.4994, 0.0566], ["Si", 0.0011, 0.8341, 0.056], ["Si", 0.0005, 0.3337, 0.0552], ["C", 0.1667, 0.5, 0.0698], ["C", 0.3333, 0.8333, 0.0698], ["C", 0.1667, 1.0, 0.0698], ["C", 0.3333, 0.3333, 0.0698], ["C", 0.5, 0.6667, 0.0698], ["C", 0.5, 0.1667, 0.0698], ["C", 0.6667, 0.5, 0.0698], ["C", 0.8333, 0.8333, 0.0698], ["C", 0.6667, 1.0, 0.0698], ["C", 0.8333, 0.3333, 0.0698], ["C", 0.0, 0.6667, 0.0698], ["C", 0.0, 0.1667, 0.0698], ["Si", 0.1667, 0.5, 0.1119], ["Si", 0.3333, 0.8333, 0.1119], ["Si", 0.1667, 1.0, 0.1119], ["Si", 0.3333, 0.3333, 0.1119], ["Si", 0.5, 0.6667, 0.1119], ["Si", 0.5, 0.1667, 0.1119], ["Si", 0.6667, 0.5, 0.1119], ["Si", 0.8333, 0.8333, 0.1119], ["Si", 0.6667, 1.0, 0.1119], ["Si", 0.8333, 0.3333, 0.1119], ["Si", 0.0, 0.6667, 0.1119], ["Si", 0.0, 0.1667, 0.1119], ["C", 0.1667, 0.6667, 0.1259], ["C", 0.3333, 0.0, 0.1259], ["C", 0.1667, 0.1667, 0.1259], ["C", 0.3333, 0.5, 0.1259], ["C", 0.5, 0.8333, 0.1259], ["C", 0.5, 0.3333, 0.1259], ["C", 0.6667, 0.6667, 0.1259], ["C", 0.8333, 0.0, 0.1259], ["C", 0.6667, 0.1667, 0.1259], ["C", 0.8333, 0.5, 0.1259], ["C", 0.0, 0.8333, 0.1259], ["C", 0.0, 0.3333, 0.1259], ["Si", 0.1667, 0.6667, 0.1679], ["Si", 0.3333, 0.0, 0.1679], ["Si", 0.1667, 0.1667, 0.1679], ["Si", 0.3333, 0.5, 0.1679], ["Si", 0.5, 0.8333, 0.1679], ["Si", 0.5, 0.3333, 0.1679], ["Si", 0.6667, 0.6667, 0.1679], ["Si", 0.8333, 0.0, 0.1679], ["Si", 0.6667, 0.1667, 0.1679], ["Si", 0.8333, 0.5, 0.1679], ["Si", 0.0, 0.8333, 0.1679], ["Si", 0.0, 0.3333, 0.1679], ["C", 1.0, 0.5, 0.1817], ["C", 0.1667, 0.8333, 0.1817], ["C", 0.0, 0.0, 0.1817], ["C", 0.1667, 0.3333, 0.1817], ["C", 0.3333, 0.6667, 0.1817], ["C", 0.3333, 0.1667, 0.1817], ["C", 0.5, 0.5, 0.1817], ["C", 0.6667, 0.8333, 0.1817], ["C", 0.5, 1.0, 0.1817], ["C", 0.6667, 0.3333, 0.1817], ["C", 0.8333, 0.6667, 0.1817], ["C", 0.8333, 0.1667, 0.1817], ["Si", 1.0, 0.5, 0.2238], ["Si", 0.1667, 0.8333, 0.2238], ["Si", 0.0, 0.0, 0.2238], ["Si", 0.1667, 0.3333, 0.2238], ["Si", 0.3333, 0.6667, 0.2238], ["Si", 0.3333, 0.1667, 0.2238], ["Si", 0.5, 0.5, 0.2238], ["Si", 0.6667, 0.8333, 0.2238], ["Si", 0.5, 1.0, 0.2238], ["Si", 0.6667, 0.3333, 0.2238], ["Si", 0.8333, 0.6667, 0.2238], ["Si", 0.8333, 0.1667, 0.2238], ["C", 0.1667, 0.6667, 0.2378], ["C", 0.3333, 0.0, 0.2378], ["C", 0.1667, 0.1667, 0.2378], ["C", 0.3333, 0.5, 0.2378], ["C", 0.5, 0.8333, 0.2378], ["C", 0.5, 0.3333, 0.2378], ["C", 0.6667, 0.6667, 0.2378], ["C", 0.8333, 0.0, 0.2378], ["C", 0.6667, 0.1667, 0.2378], ["C", 0.8333, 0.5, 0.2378], ["C", 0.0, 0.8333, 0.2378], ["C", 0.0, 0.3333, 0.2378], ["H", 0.1667, 0.6667, 0.2616], ["H", 0.3333, 0.0, 0.2616], ["H", 0.1667, 0.1667, 0.2616], ["H", 0.3333, 0.5, 0.2616], ["H", 0.5, 0.8333, 0.2616], ["H", 0.5, 0.3333, 0.2616], ["H", 0.6667, 0.6667, 0.2616], ["H", 0.8333, 0.0, 0.2616], ["H", 0.6667, 0.1667, 0.2616], ["H", 0.8333, 0.5, 0.2616], ["H", 0.0, 0.8333, 0.2616], ["H", 0.0, 0.3333, 0.2616], ["In", 0.2347, 0.8555, 0.7358], ["O", 0.6864, 0.231, 0.737], ["In", 0.1017, 0.9318, 0.9316], ["O", 0.8488, 0.3904, 0.8877], ["O", 0.172, 0.1367, 0.7549], ["O", 0.2577, 0.2004, 0.704], ["In", 0.0399, 0.2108, 0.7701], ["In", 0.4789, 0.9958, 0.9004], ["O", 0.9115, 0.9886, 0.7798], ["O", 0.322, 0.1946, 0.9641], ["O", 0.847, 0.1736, 0.9621], ["O", 0.4138, 0.4576, 0.7463], ["O", 0.9878, 0.1549, 0.696], ["O", 0.0104, 0.9971, 0.9635], ["O", 0.2439, 0.7363, 0.8401], ["B", 0.9133, 0.3037, 0.8296], ["O", 0.5497, 0.3523, 0.8096], ["O", 0.8618, 0.484, 0.7849], ["In", 0.0155, 0.6767, 0.6744], ["O", 0.0802, 0.5916, 0.88], ["O", 0.3024, 0.0243, 0.9105], ["B", 0.3333, 0.5189, 0.7535], ["O", 0.9277, 0.7253, 0.7898], ["O", 0.3181, 0.6588, 0.6479], ["O", 0.3179, 0.6554, 0.9628], ["O", 0.0699, 0.9766, 0.8336], ["O", 0.6553, 0.6728, 0.7372], ["B", 0.437, 0.7571, 0.7235], ["In", 0.9558, 0.0566, 0.8811], ["In", 0.5933, 0.7942, 0.8398], ["O", 0.5829, 0.2217, 0.8864], ["B", 0.4346, 0.3506, 0.8241], ["O", 0.9313, 0.8719, 0.9005], ["O", 0.6242, 0.2986, 0.6456], ["In", 0.7931, 0.6511, 0.8952], ["In", 0.0779, 0.9497, 0.7886], ["O", 0.9401, 0.1774, 0.9137], ["O", 0.9923, 0.0028, 0.6439], ["In", 0.3431, 0.3841, 0.6758], ["O", 0.9822, 0.6702, 0.9243], ["O", 0.2187, 0.4816, 0.6887], ["O", 0.3606, 0.1691, 0.6453], ["B", 0.4872, 0.5416, 0.8603], ["In", 0.7155, 0.8076, 0.7719], ["O", 0.6481, 0.4791, 0.9204], ["O", 0.4884, 0.025, 0.6425], ["O", 0.7279, 0.1977, 0.9208], ["O", 0.9754, 0.4412, 0.8397], ["O", 0.5527, 0.4928, 0.6993], ["O", 0.8267, 0.6705, 0.6497], ["O", 0.9866, 0.5297, 0.9639], ["O", 0.5033, 0.1422, 0.6856], ["O", 0.8468, 0.6573, 0.9661], ["B", 0.8432, 0.1831, 0.9314], ["O", 0.1684, 0.315, 0.6441], ["O", 0.7798, 0.9984, 0.8526], ["O", 0.3071, 0.3188, 0.8131], ["O", 0.6501, 0.8428, 0.9645], ["In", 0.537, 0.2433, 0.7681], ["O", 0.554, 0.981, 0.8517], ["O", 0.5643, 0.8632, 0.7964], ["B", 0.7509, 0.1406, 0.7372], ["O", 0.0068, 0.5014, 0.6457], ["In", 0.2179, 0.4558, 0.8195], ["In", 0.39, 0.2337, 0.8912], ["In", 0.7547, 0.5537, 0.817], ["O", 0.6078, 0.6511, 0.8733], ["O", 0.7412, 0.07, 0.7073], ["B", 0.2524, 0.6156, 0.6761], ["O", 0.7694, 0.2065, 0.8361], ["In", 0.6458, 0.3501, 0.6991], ["O", 0.1922, 0.3284, 0.9641], ["O", 0.0519, 0.649, 0.7542], ["O", 0.6478, 0.8474, 0.647], ["O", 0.1742, 0.8295, 0.9632], ["O", 0.3699, 0.6585, 0.7459], ["O", 0.579, 0.8953, 0.9189], ["O", 0.6279, 0.4343, 0.7436], ["O", 0.5012, 0.746, 0.6981], ["O", 0.8736, 0.4695, 0.6974], ["O", 0.2083, 0.446, 0.7717], ["B", 0.4904, 0.1605, 0.6548], ["O", 0.6919, 0.0241, 0.759], ["B", 0.9564, 0.6284, 0.7767], ["In", 0.9065, 0.4353, 0.7408], ["O", 0.0782, 0.8511, 0.7076], ["B", 0.2089, 0.702, 0.8691], ["B", 0.7232, 0.2803, 0.8977], ["O", 0.9071, 0.2442, 0.7437], ["B", 0.5641, 0.5214, 0.7341], ["O", 0.1546, 0.8413, 0.6454], ["B", 0.598, 0.9912, 0.782], ["B", 0.2714, 0.1613, 0.7328], ["B", 0.7038, 0.0696, 0.847], ["B", 0.9327, 0.6156, 0.9518], ["O", 0.3052, 0.7726, 0.8926], ["O", 0.31, 0.3191, 0.9208], ["O", 0.2094, 0.695, 0.6921], ["O", 0.3269, 0.0892, 0.8459], ["In", 0.002, 0.3254, 0.6694], ["O", 0.5318, 0.4981, 0.9644], ["O", 0.3701, 0.1194, 0.739], ["In", 0.1899, 0.6726, 0.9314], ["O", 0.4718, 0.4061, 0.8549], ["O", 0.5167, 0.9746, 0.9629], ["In", 0.362, 0.9418, 0.8212], ["In", 0.0785, 0.0128, 0.6832], ["B", 0.8518, 0.0391, 0.6994], ["B", 0.1887, 0.0703, 0.8486], ["O", 0.0064, 0.2713, 0.8145], ["O", 0.1745, 0.1544, 0.8705], ["B", 0.6129, 0.4486, 0.9492], ["O", 0.6552, 0.3597, 0.9643], ["O", 0.3926, 0.5826, 0.8481], ["In", 0.6674, 0.7055, 0.6774], ["O", 0.5019, 0.5178, 0.6454], ["O", 0.8607, 0.5799, 0.8574], ["O", 0.8228, 0.1763, 0.6457], ["O", 0.8333, 0.9046, 0.6974], ["O", 0.4375, 0.8871, 0.7259], ["B", 0.581, 0.9015, 0.9485], ["In", 0.5481, 0.9552, 0.6807], ["B", 0.2761, 0.2828, 0.949], ["O", 0.242, 0.9067, 0.7822], ["O", 0.541, 0.0734, 0.792], ["O", 0.663, 0.6841, 0.8117], ["B", 0.9364, 0.4984, 0.8662]]}, "structure_after_r2scan": {"lattice_angstrom": [[9.228, 5.328, 0.0], [-9.228, 5.328, 0.0], [0.0, 0.0, 45.003]], "sites_fractional": [["Si", 0.0009, 0.4988, 0.6092], ["Si", 0.1622, 0.8351, 0.6095], ["Si", 0.9978, 0.9989, 0.6084], ["Si", 0.168, 0.3287, 0.6078], ["Si", 0.328, 0.6638, 0.6107], ["Si", 0.3346, 0.1656, 0.6081], ["Si", 0.4999, 0.5035, 0.609], ["Si", 0.6643, 0.8382, 0.6103], ["Si", 0.4959, 0.9997, 0.6058], ["Si", 0.6605, 0.3288, 0.6091], ["Si", 0.8319, 0.6681, 0.6115], ["Si", 0.8306, 0.1669, 0.6097], ["C", 0.1651, 0.6677, 0.5958], ["C", 0.3295, 0.9987, 0.5939], ["C", 0.1677, 0.1637, 0.5944], ["C", 0.332, 0.5005, 0.5953], ["C", 0.4952, 0.8309, 0.5958], ["C", 0.4988, 0.3355, 0.5948], ["C", 0.6674, 0.6705, 0.5965], ["C", 0.8307, 0.001, 0.5952], ["C", 0.665, 0.1664, 0.5942], ["C", 0.8307, 0.4986, 0.5974], ["C", 0.9955, 0.8307, 0.595], ["C", 0.0003, 0.3321, 0.5954], ["Si", 0.1667, 0.667, 0.5535], ["Si", 0.3318, 0.9995, 0.5525], ["Si", 0.1673, 0.1659, 0.5528], ["Si", 0.333, 0.5003, 0.5532], ["Si", 0.4989, 0.8323, 0.5533], ["Si", 0.4996, 0.3337, 0.553], ["Si", 0.6677, 0.668, 0.5538], ["Si", 0.8325, 1.0, 0.5534], ["Si", 0.6669, 0.167, 0.5527], ["Si", 0.8326, 0.4999, 0.5539], ["Si", 0.9986, 0.8322, 0.5533], ["Si", 0.0, 0.3329, 0.5533], ["C", 0.1667, 0.5, 0.5391], ["C", 0.3333, 0.8333, 0.5391], ["C", 0.1667, 1.0, 0.5391], ["C", 0.3333, 0.3333, 0.5391], ["C", 0.5, 0.6667, 0.5391], ["C", 0.5, 0.1667, 0.5391], ["C", 0.6667, 0.5, 0.5391], ["C", 0.8333, 0.8333, 0.5391], ["C", 0.6667, 1.0, 0.5391], ["C", 0.8333, 0.3333, 0.5391], ["C", 0.0, 0.6667, 0.5391], ["C", 0.0, 0.1667, 0.5391], ["Si", 0.1667, 0.5, 0.497], ["Si", 0.3333, 0.8333, 0.497], ["Si", 0.1667, 1.0, 0.497], ["Si", 0.3333, 0.3333, 0.497], ["Si", 0.5, 0.6667, 0.497], ["Si", 0.5, 0.1667, 0.497], ["Si", 0.6667, 0.5, 0.497], ["Si", 0.8333, 0.8333, 0.497], ["Si", 0.6667, 1.0, 0.497], ["Si", 0.8333, 0.3333, 0.497], ["Si", 0.0, 0.6667, 0.497], ["Si", 0.0, 0.1667, 0.497], ["C", 0.1667, 0.6667, 0.483], ["C", 0.3333, 0.0, 0.483], ["C", 0.1667, 0.1667, 0.483], ["C", 0.3333, 0.5, 0.483], ["C", 0.5, 0.8333, 0.483], ["C", 0.5, 0.3333, 0.483], ["C", 0.6667, 0.6667, 0.483], ["C", 0.8333, 0.0, 0.483], ["C", 0.6667, 0.1667, 0.483], ["C", 0.8333, 0.5, 0.483], ["C", 0.0, 0.8333, 0.483], ["C", 0.0, 0.3333, 0.483], ["Si", 0.1667, 0.6667, 0.4411], ["Si", 0.3333, 0.0, 0.4411], ["Si", 0.1667, 0.1667, 0.4411], ["Si", 0.3333, 0.5, 0.4411], ["Si", 0.5, 0.8333, 0.4411], ["Si", 0.5, 0.3333, 0.4411], ["Si", 0.6667, 0.6667, 0.4411], ["Si", 0.8333, 0.0, 0.4411], ["Si", 0.6667, 0.1667, 0.4411], ["Si", 0.8333, 0.5, 0.4411], ["Si", 0.0, 0.8333, 0.4411], ["Si", 0.0, 0.3333, 0.4411], ["C", 1.0, 0.5, 0.4272], ["C", 0.1667, 0.8333, 0.4272], ["C", 0.0, 0.0, 0.4272], ["C", 0.1667, 0.3333, 0.4272], ["C", 0.3333, 0.6667, 0.4272], ["C", 0.3333, 0.1667, 0.4272], ["C", 0.5, 0.5, 0.4272], ["C", 0.6667, 0.8333, 0.4272], ["C", 0.5, 1.0, 0.4272], ["C", 0.6667, 0.3333, 0.4272], ["C", 0.8333, 0.6667, 0.4272], ["C", 0.8333, 0.1667, 0.4272], ["Si", 1.0, 0.5, 0.3852], ["Si", 0.1667, 0.8333, 0.3852], ["Si", 0.0, 0.0, 0.3852], ["Si", 0.1667, 0.3333, 0.3852], ["Si", 0.3333, 0.6667, 0.3852], ["Si", 0.3333, 0.1667, 0.3852], ["Si", 0.5, 0.5, 0.3852], ["Si", 0.6667, 0.8333, 0.3852], ["Si", 0.5, 1.0, 0.3852], ["Si", 0.6667, 0.3333, 0.3852], ["Si", 0.8333, 0.6667, 0.3852], ["Si", 0.8333, 0.1667, 0.3852], ["C", 0.1667, 0.6667, 0.3711], ["C", 0.3333, 0.0, 0.3711], ["C", 0.1667, 0.1667, 0.3711], ["C", 0.3333, 0.5, 0.3711], ["C", 0.5, 0.8333, 0.3711], ["C", 0.5, 0.3333, 0.3711], ["C", 0.6667, 0.6667, 0.3711], ["C", 0.8333, 0.0, 0.3711], ["C", 0.6667, 0.1667, 0.3711], ["C", 0.8333, 0.5, 0.3711], ["C", 0.0, 0.8333, 0.3711], ["C", 0.0, 0.3333, 0.3711], ["H", 0.1667, 0.6667, 0.3474], ["H", 0.3333, 0.0, 0.3474], ["H", 0.1667, 0.1667, 0.3474], ["H", 0.3333, 0.5, 0.3474], ["H", 0.5, 0.8333, 0.3474], ["H", 0.5, 0.3333, 0.3474], ["H", 0.6667, 0.6667, 0.3474], ["H", 0.8333, 0.0, 0.3474], ["H", 0.6667, 0.1667, 0.3474], ["H", 0.8333, 0.5, 0.3474], ["H", 0.0, 0.8333, 0.3474], ["H", 0.0, 0.3333, 0.3474], ["Si", 0.9986, 0.5017, 0.0018], ["Si", 0.1694, 0.8325, 0.9992], ["Si", 0.0022, 0.9983, 0.9992], ["Si", 0.1712, 0.3324, 0.0004], ["Si", 0.331, 0.6631, 0.9987], ["Si", 0.3306, 0.1713, 0.0002], ["Si", 0.5062, 0.5003, 0.0004], ["Si", 0.6656, 0.834, 0.0006], ["Si", 0.5044, 0.9952, 0.9985], ["Si", 0.6635, 0.334, 0.0001], ["Si", 0.8364, 0.6659, 0.0021], ["Si", 0.8389, 0.167, 0.9977], ["C", 0.1675, 0.6666, 0.014], ["C", 0.3372, 0.0026, 0.0112], ["C", 0.1647, 0.165, 0.0151], ["C", 0.3379, 0.5008, 0.0132], ["C", 0.4975, 0.8297, 0.0144], ["C", 0.499, 0.3321, 0.0149], ["C", 0.6702, 0.6689, 0.0137], ["C", 0.835, 0.0004, 0.0131], ["C", 0.6695, 0.1672, 0.0115], ["C", 0.831, 0.4969, 0.0153], ["C", 0.0034, 0.8327, 0.014], ["C", 0.0029, 0.335, 0.0125], ["Si", 0.1671, 0.667, 0.0559], ["Si", 0.3342, 0.0005, 0.055], ["Si", 0.1661, 0.1662, 0.0562], ["Si", 0.3346, 0.5004, 0.0556], ["Si", 0.499, 0.8324, 0.0559], ["Si", 0.4993, 0.3328, 0.0563], ["Si", 0.6672, 0.6673, 0.056], ["Si", 0.8339, 0.0004, 0.0554], ["Si", 0.6671, 0.1665, 0.055], ["Si", 0.8326, 0.4991, 0.0566], ["Si", 0.0009, 0.8334, 0.0559], ["Si", 0.0003, 0.3332, 0.0555], ["C", 0.1667, 0.5, 0.0698], ["C", 0.3333, 0.8333, 0.0698], ["C", 0.1667, 1.0, 0.0698], ["C", 0.3333, 0.3333, 0.0698], ["C", 0.5, 0.6667, 0.0698], ["C", 0.5, 0.1667, 0.0698], ["C", 0.6667, 0.5, 0.0698], ["C", 0.8333, 0.8333, 0.0698], ["C", 0.6667, 1.0, 0.0698], ["C", 0.8333, 0.3333, 0.0698], ["C", 0.0, 0.6667, 0.0698], ["C", 0.0, 0.1667, 0.0698], ["Si", 0.1667, 0.5, 0.1119], ["Si", 0.3333, 0.8333, 0.1119], ["Si", 0.1667, 1.0, 0.1119], ["Si", 0.3333, 0.3333, 0.1119], ["Si", 0.5, 0.6667, 0.1119], ["Si", 0.5, 0.1667, 0.1119], ["Si", 0.6667, 0.5, 0.1119], ["Si", 0.8333, 0.8333, 0.1119], ["Si", 0.6667, 1.0, 0.1119], ["Si", 0.8333, 0.3333, 0.1119], ["Si", 0.0, 0.6667, 0.1119], ["Si", 0.0, 0.1667, 0.1119], ["C", 0.1667, 0.6667, 0.1259], ["C", 0.3333, 0.0, 0.1259], ["C", 0.1667, 0.1667, 0.1259], ["C", 0.3333, 0.5, 0.1259], ["C", 0.5, 0.8333, 0.1259], ["C", 0.5, 0.3333, 0.1259], ["C", 0.6667, 0.6667, 0.1259], ["C", 0.8333, 0.0, 0.1259], ["C", 0.6667, 0.1667, 0.1259], ["C", 0.8333, 0.5, 0.1259], ["C", 0.0, 0.8333, 0.1259], ["C", 0.0, 0.3333, 0.1259], ["Si", 0.1667, 0.6667, 0.1679], ["Si", 0.3333, 0.0, 0.1679], ["Si", 0.1667, 0.1667, 0.1679], ["Si", 0.3333, 0.5, 0.1679], ["Si", 0.5, 0.8333, 0.1679], ["Si", 0.5, 0.3333, 0.1679], ["Si", 0.6667, 0.6667, 0.1679], ["Si", 0.8333, 0.0, 0.1679], ["Si", 0.6667, 0.1667, 0.1679], ["Si", 0.8333, 0.5, 0.1679], ["Si", 0.0, 0.8333, 0.1679], ["Si", 0.0, 0.3333, 0.1679], ["C", 1.0, 0.5, 0.1817], ["C", 0.1667, 0.8333, 0.1817], ["C", 0.0, 0.0, 0.1817], ["C", 0.1667, 0.3333, 0.1817], ["C", 0.3333, 0.6667, 0.1817], ["C", 0.3333, 0.1667, 0.1817], ["C", 0.5, 0.5, 0.1817], ["C", 0.6667, 0.8333, 0.1817], ["C", 0.5, 1.0, 0.1817], ["C", 0.6667, 0.3333, 0.1817], ["C", 0.8333, 0.6667, 0.1817], ["C", 0.8333, 0.1667, 0.1817], ["Si", 1.0, 0.5, 0.2238], ["Si", 0.1667, 0.8333, 0.2238], ["Si", 0.0, 0.0, 0.2238], ["Si", 0.1667, 0.3333, 0.2238], ["Si", 0.3333, 0.6667, 0.2238], ["Si", 0.3333, 0.1667, 0.2238], ["Si", 0.5, 0.5, 0.2238], ["Si", 0.6667, 0.8333, 0.2238], ["Si", 0.5, 1.0, 0.2238], ["Si", 0.6667, 0.3333, 0.2238], ["Si", 0.8333, 0.6667, 0.2238], ["Si", 0.8333, 0.1667, 0.2238], ["C", 0.1667, 0.6667, 0.2378], ["C", 0.3333, 0.0, 0.2378], ["C", 0.1667, 0.1667, 0.2378], ["C", 0.3333, 0.5, 0.2378], ["C", 0.5, 0.8333, 0.2378], ["C", 0.5, 0.3333, 0.2378], ["C", 0.6667, 0.6667, 0.2378], ["C", 0.8333, 0.0, 0.2378], ["C", 0.6667, 0.1667, 0.2378], ["C", 0.8333, 0.5, 0.2378], ["C", 0.0, 0.8333, 0.2378], ["C", 0.0, 0.3333, 0.2378], ["H", 0.1667, 0.6667, 0.2616], ["H", 0.3333, 0.0, 0.2616], ["H", 0.1667, 0.1667, 0.2616], ["H", 0.3333, 0.5, 0.2616], ["H", 0.5, 0.8333, 0.2616], ["H", 0.5, 0.3333, 0.2616], ["H", 0.6667, 0.6667, 0.2616], ["H", 0.8333, 0.0, 0.2616], ["H", 0.6667, 0.1667, 0.2616], ["H", 0.8333, 0.5, 0.2616], ["H", 0.0, 0.8333, 0.2616], ["H", 0.0, 0.3333, 0.2616], ["In", 0.2441, 0.8516, 0.7355], ["O", 0.6936, 0.2217, 0.7357], ["In", 0.1283, 0.9574, 0.9333], ["O", 0.8692, 0.3793, 0.8879], ["O", 0.1854, 0.1362, 0.7555], ["O", 0.266, 0.1984, 0.7041], ["In", 0.0463, 0.2047, 0.7684], ["In", 0.4903, 0.9987, 0.9021], ["O", 0.9276, 0.9835, 0.7804], ["O", 0.3179, 0.195, 0.9638], ["O", 0.8553, 0.1706, 0.9617], ["O", 0.4336, 0.4548, 0.7467], ["O", 0.999, 0.1496, 0.695], ["O", 0.01, 0.9943, 0.9636], ["O", 0.2609, 0.7348, 0.8408], ["B", 0.9313, 0.3002, 0.8295], ["O", 0.5688, 0.3461, 0.8092], ["O", 0.8774, 0.4821, 0.7857], ["In", 0.0215, 0.6734, 0.674], ["O", 0.0972, 0.5856, 0.8805], ["O", 0.3305, 0.0482, 0.9132], ["B", 0.3523, 0.5154, 0.7538], ["O", 0.957, 0.7246, 0.7937], ["O", 0.3241, 0.6592, 0.6476], ["O", 0.3206, 0.6564, 0.9626], ["O", 0.0889, 0.9888, 0.8363], ["O", 0.6752, 0.6684, 0.7367], ["B", 0.449, 0.7534, 0.7235], ["In", 0.9842, 0.0518, 0.879], ["In", 0.615, 0.7924, 0.8394], ["O", 0.6017, 0.221, 0.8857], ["B", 0.4545, 0.3405, 0.8247], ["O", 0.9612, 0.8699, 0.9001], ["O", 0.6238, 0.2937, 0.6455], ["In", 0.8077, 0.6473, 0.897], ["In", 0.097, 0.952, 0.7913], ["O", 0.9515, 0.1533, 0.9142], ["O", 0.9931, 0.002, 0.6436], ["In", 0.3485, 0.3813, 0.6755], ["O", 0.9704, 0.6392, 0.9237], ["O", 0.2271, 0.4814, 0.6884], ["O", 0.3597, 0.1635, 0.6455], ["B", 0.5093, 0.5391, 0.8593], ["In", 0.7332, 0.8031, 0.7712], ["O", 0.6336, 0.4642, 0.9192], ["O", 0.4883, 0.0191, 0.6424], ["O", 0.7401, 0.1779, 0.9184], ["O", 0.992, 0.4367, 0.8399], ["O", 0.5629, 0.4894, 0.6992], ["O", 0.8302, 0.6664, 0.6492], ["O", 0.9875, 0.5223, 0.9649], ["O", 0.5062, 0.1351, 0.6853], ["O", 0.8448, 0.6487, 0.9654], ["B", 0.8557, 0.1664, 0.9311], ["O", 0.1725, 0.3136, 0.644], ["O", 0.8017, 0.9956, 0.8521], ["O", 0.3255, 0.3077, 0.8139], ["O", 0.6504, 0.8362, 0.9645], ["In", 0.547, 0.2355, 0.7672], ["O", 0.5744, 0.975, 0.8509], ["O", 0.5845, 0.8591, 0.7954], ["B", 0.7638, 0.1372, 0.736], ["O", 0.0122, 0.4993, 0.6457], ["In", 0.2391, 0.4448, 0.8189], ["In", 0.4258, 0.2603, 0.8962], ["In", 0.7728, 0.5488, 0.8185], ["O", 0.6287, 0.6493, 0.8726], ["O", 0.7531, 0.0661, 0.7063], ["B", 0.26, 0.615, 0.6757], ["O", 0.7875, 0.201, 0.8352], ["In", 0.6533, 0.3452, 0.6965], ["O", 0.1889, 0.3301, 0.9644], ["O", 0.0648, 0.6455, 0.7545], ["O", 0.6508, 0.8452, 0.6467], ["O", 0.1694, 0.824, 0.9622], ["O", 0.3863, 0.6541, 0.746], ["O", 0.5737, 0.8802, 0.9189], ["O", 0.6452, 0.4283, 0.7424], ["O", 0.5112, 0.7424, 0.6978], ["O", 0.8806, 0.466, 0.6969], ["O", 0.2283, 0.4406, 0.7719], ["B", 0.4894, 0.1523, 0.6547], ["O", 0.7112, 0.0213, 0.758], ["B", 0.9782, 0.6274, 0.7785], ["In", 0.9014, 0.433, 0.7409], ["O", 0.0881, 0.85, 0.7076], ["B", 0.2213, 0.7047, 0.8698], ["B", 0.7406, 0.2698, 0.8967], ["O", 0.9189, 0.247, 0.7423], ["B", 0.581, 0.517, 0.7334], ["O", 0.1545, 0.8437, 0.6454], ["B", 0.6157, 0.9863, 0.781], ["B", 0.2805, 0.1585, 0.7327], ["B", 0.7235, 0.0648, 0.8465], ["B", 0.9286, 0.6011, 0.9522], ["O", 0.3045, 0.786, 0.8937], ["O", 0.3105, 0.3262, 0.9213], ["O", 0.2174, 0.6952, 0.6917], ["O", 0.3488, 0.0871, 0.8444], ["In", 0.0068, 0.3213, 0.6694], ["O", 0.5319, 0.4952, 0.9642], ["O", 0.3787, 0.1149, 0.7384], ["In", 0.1877, 0.6663, 0.9316], ["O", 0.4968, 0.4043, 0.8548], ["O", 0.5197, 0.9715, 0.9623], ["In", 0.3823, 0.9381, 0.8211], ["In", 0.0962, 0.0093, 0.6806], ["B", 0.8638, 0.0335, 0.6985], ["B", 0.218, 0.0779, 0.8499], ["O", 0.0246, 0.2691, 0.8139], ["O", 0.2106, 0.1637, 0.8721], ["B", 0.6097, 0.4428, 0.9493], ["O", 0.6546, 0.3556, 0.9637], ["O", 0.4151, 0.5779, 0.8463], ["In", 0.6756, 0.7023, 0.6763], ["O", 0.506, 0.5154, 0.6453], ["O", 0.8736, 0.5702, 0.8591], ["O", 0.8248, 0.175, 0.6458], ["O", 0.8428, 0.8985, 0.6966], ["O", 0.4469, 0.8817, 0.7258], ["B", 0.5791, 0.8913, 0.9485], ["In", 0.5603, 0.9519, 0.6795], ["B", 0.2743, 0.2881, 0.9494], ["O", 0.2583, 0.9069, 0.7825], ["O", 0.5563, 0.0663, 0.7907], ["O", 0.684, 0.6805, 0.8113], ["B", 0.9532, 0.491, 0.8669]]}, "definitions": "The barrier for holes is the channel's valence edge less the insulator's, and that for electrons is the insulator's conduction edge less the channel's. By our own rule, the glass's valence edge passes over one filled level for every 20 anions, which in oxides usually puts it 0.2 to 0.7 eV under the highest, and with nitrogen can put it further. Its conduction edge passes over up to as many empty levels that are spread over fewer than ten atoms.", "run_times": ["r²SCAN and HSE06 on the channel's crystal (8 atoms): 8 s on 16 vCPUs (Intel Xeon).", "melt, quench and vibrations of the glass with PET-MAD, 6 runs (125 atoms): 1,385 to 3,505 s each on 4 vCPUs (AMD EPYC, Intel Xeon).", "r²SCAN relaxation of the glass in the DFT code, 6 runs (125 atoms): 205 to 581 s each on 16 vCPUs (AMD EPYC, Intel Xeon).", "levels of the glass in the DFT code, once with HSE06 and twice with dielectric-dependent PBE0, 6 runs (125 atoms): 385 to 1,865 s each on 16 vCPUs (AMD EPYC, Intel Xeon).", "melt and quench of the insulator on the channel with PET-MAD, 10 runs (295 atoms): 1,582 to 6,451 s each on 16 vCPUs (AMD EPYC).", "r²SCAN relaxation of the stack in the DFT code, 10 runs (391 atoms): 190 to 1,084 s each on 16 vCPUs (AMD EPYC, Intel Xeon)."]}